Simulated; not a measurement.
{"step": "CH3CC* → CH2CC* + H*", "face": "MnP-type RhSi(011)", "about": "Part of a network of reactions for the thermal atomic layer deposition of RhSi on itself. The slab was cut from the crystal at rev-vdW-DF2's lattice (a = 5.570, b = 3.107, c = 6.393 Å), and is 7.0 Å thick, with its lowest 50% of atoms held and Si outermost. In rev-vdW-DF2 it had the lowest surface energy of 38 endings of 9 low-index faces that aren't polar, each in its smallest cell, at chemical potentials midway between those of the film's equilibria with its two neighbouring solids. In rev-vdW-DF2's tests of this slab with Cl, CO and an adatom, a finer k-mesh than the energies' moved an energy of adsorption by up to 0.02 eV (1.2%), and more held layers by 0.05 eV (3.8%), where the percentages are of those energies' mean size. The film is taken to be this form of the crystal, though it may grow in another, or be amorphous.", "method": "Plane-wave PAW DFT in our DFT code. rev-vdW-DF2 made the structures and vibrations, from starts that learned potentials proposed, and r²SCAN+rVV10, optB88-vdW and RPBE are single points on those structures. optB88-vdW is close kin to rev-vdW-DF2, so their agreement shows little, and RPBE has no dispersion, so it binds large fragments too weakly. A star marks what is adsorbed. Each fragment is alone in its cell on a clean face, where a film that grows is crowded and rough. Energies are electronic, with no zero-point energy unless they say so. The slab is Rh48Si48, with its lowest 48 atoms held, in a cell of 1.58 nm² by 25 Å, with a dipole correction. Its k-mesh is 2×2 shifted for structures and 2×2 shifted for energies, which are extrapolated from a Gaussian smearing of 0.2 eV. Each energy had a search for lower electronic states. rev-vdW-DF2's also tested for a magnet, and the other methods have spin only where it found one. Wavenumbers are with the slab held still, so by the reduced mass the stretch of a bond to one of its atoms is too low, by up to about half where that atom is much the lighter. Reactants and products are each at their lowest found, and apart, from runs that aren't among those timed here. Atoms count as bonded within 1.22 times the sum of their covalent radii plus 0.1 Å, and hollows of different stacking aren't told apart.", "search": "The learned potential PET-MAD began 18 scans and 40 guesses with the bonds half made, and refined the lowest, which it also tried at 24 other places. Another learned potential climbed from 32 copies of the lowest tops. DFT tried 3 of the lowest paths, and a lower one may exist. Moves between sites and conformers are taken to be faster than the step. One calculator jumped between all these structures, which is the likely cause of any warning on its trajectory's energy.", "known_errors": ["Against 15 barriers of small molecules on Ru, Rh, Ir and NiAl, derived from measurements (three are those of functionals that match molecular beams, one of them RPBE), the mean absolute error was 0.41 eV (46% of the mean size) in rev-vdW-DF2, 0.50 (55%) in r²SCAN+rVV10, 0.35 (39%) in optB88-vdW and 0.16 (18%) in RPBE. On average rev-vdW-DF2 put the 7 from the gas 0.56 eV (77%) too low, the 5 splittings on the surface 0.29 eV (31%) too low and the 3 recombinations 0.28 eV (22%) too high. In rev-vdW-DF2, 29 differences between them of over 0.2 eV (0.87 on average) were 58% off, and 86% had the right sign. So rev-vdW-DF2 missed our pass mark (0.2 eV and 25%, with differences under 50% off and 85% right in sign). RPBE met it. Trends between faces are barely tested. No measured case had a halogen, a precursor or a large ligand, or was on Mo or a silicide.", "A random 162 steps were searched again on PET-MAD alone, about three times as hard and from another seed. In rev-vdW-DF2 its top was over 0.1 eV lower (about 14% of a typical barrier) in 24, and that much higher in 11. Only 10 of the lower ones were converged saddles that lead to the products, and those were at most 0.5 eV lower.", "As a test of the program alone, VASP made r²SCAN+rVV10 single points on the same structures for 1099 steps of smaller fragments without spin. Its barriers differed from our DFT code's by a mean 0.004 eV (0.6% of their mean size), and by at most 0.03."], "outcome": "The top is a saddle that was converged on DFT's forces, with a negative curvature along its mode. DFT relaxations from its two sides gave the structures before and after it. Those could stop at 0.05 eV/Å, so either may be a shelf and no true minimum.", "top_above_the_reactants_eV": {"rev-vdW-DF2": 1.78, "r²SCAN+rVV10": 1.96, "optB88-vdW": 1.77, "RPBE": 1.93, "range": "0.19 eV, 10% of their mean size (0.19 eV without RPBE)"}, "reaction_energy_eV": {"rev-vdW-DF2": 0.76, "r²SCAN+rVV10": 0.73, "optB88-vdW": 0.76, "RPBE": 0.95, "range": "0.22 eV, 27% of their mean size (0.03 eV without RPBE)", "signs": "agree"}, "rates": {"about": "By transition-state theory, at kT/h over the highest in free energy of the top and the two sides, with no tunnelling, diffusion or count of equivalent paths. Where two fragments meet, a constant is per site, and is to be multiplied by both coverages. The adsorbate's atoms vibrate harmonically on a rigid slab, with imaginary modes and those under 50 cm⁻¹ raised to that, which understates the entropy of what is loosely bound.", "°C": [200, 300, 400], "forward": {"rev-vdW-DF2_zero_point_change_to_the_top_eV": -0.2, "rev-vdW-DF2_prefactor_over_the_top_at_300_°C_per_s": "4.0e+12", "log10_rate_constant_per_s": {"rev-vdW-DF2": [-4.3, -1.3, 0.9], "r²SCAN+rVV10": [-6.2, -2.8, -0.5], "optB88-vdW": [-4.2, -1.2, 0.9], "RPBE": [-5.9, -2.6, -0.3], "range": [2.0, 1.6, 1.4], "range_without_RPBE": [2.0, 1.6, 1.4]}}, "backward": {"rev-vdW-DF2_zero_point_change_to_the_top_eV": -0.11, "rev-vdW-DF2_prefactor_over_the_top_at_300_°C_per_s": "1.5e+13", "log10_rate_constant_per_s": {"rev-vdW-DF2": [3.3, 5.1, 6.4], "r²SCAN+rVV10": [1.2, 3.3, 4.9], "optB88-vdW": [3.4, 5.2, 6.5], "RPBE": [3.8, 5.5, 6.7], "range": [2.6, 2.2, 1.8], "range_without_RPBE": [2.2, 1.9, 1.6]}}}, "in_rev-vdW-DF2": {"apart": {"CH3CC*": "C to 2 Rh and 1 Si; C to 1 Rh and 1 Si", "CH2CC*": "C to 2 Rh and 1 Si; C to 1 Rh and 1 Si; C to 1 Rh", "H*": "H to 1 Si"}, "along_the_path": {"before": {"eV_against_the_top_on_the_structures_mesh": -1.74, "parting_C3–H6_Å": 1.1, "bonded": "C to 2 Rh and 1 Si; C to 1 Rh and 1 Si"}, "top": {"eV_against_the_top_on_the_structures_mesh": 0.0, "parting_C3–H6_Å": 2.04, "bonded": "C to 2 Rh and 2 Si; C to 1 Si; H to 1 Rh"}, "after": {"eV_against_the_top_on_the_structures_mesh": -0.76, "parting_C3–H6_Å": 3.81, "bonded": "C to 2 Rh and 2 Si; C to 1 Si; H to 2 Rh"}}, "at_the_top": {"bonds_to_the_slab_Å": {"C1–Si(s)": [1.79, 2.4], "C1–Rh(s)": [2.13, 2.23], "C2–Si(s)": [1.88], "H6–Rh(s)": [1.67]}, "own_bonds_Å": {"C1–C2": 1.42, "C2–C3": 1.39, "C3–H4": 1.09, "C3–H5": 1.09}, "bader_charge_e": -1.66, "bader_charges_e": {"C1": -1.03, "C2": -0.63, "C3": -0.04, "H4": 0.04, "H5": 0.05, "H6": -0.06}, "work_function_eV": {"clean": 4.84, "with_it": 4.76}, "d_band_centre_of_the_bonded_atoms_when_clean_eV": -2.07, "largest_move_of_a_slab_atom_Å": 0.28, "wavenumbers_cm-1": "330i 148 252 278 392 411 480 484 591 645 729 1013 1118 1254 1401 1491 3034 3139", "structure_Å": "C1 0.00 0.00 0.97; C2 0.23 -1.29 1.53; C3 1.22 -1.73 2.40; H4 1.87 -1.02 2.91; H5 1.22 -2.76 2.75; H6 2.62 -2.26 1.01; Rh(s) 1.12 -0.78 -0.80; Rh(s) -1.46 0.13 -0.58; Si(s) -0.84 -2.12 0.23; Si(s) 0.60 1.52 0.23; Rh(s) 3.15 -2.80 -0.47"}}, "run_times": ["a search for a fragment's poses with the learned potential PET-MAD (102 atoms): 493 s on 16 vCPUs (AMD EPYC).", "a search for a step's saddles with the learned potential PET-MAD (102 atoms): 1,088 s on 16 vCPUs (AMD EPYC).", "rev-vdW-DF2 search for a saddle and its ends in our DFT code, with the learned potential PET-MAD choosing the steps, 2 runs (102 atoms): 641 to 791 s each on 16 vCPUs (AMD EPYC).", "rev-vdW-DF2 relaxation of a slab in our DFT code (96 atoms): 34 s on 16 vCPUs (AMD EPYC).", "rev-vdW-DF2 single point on a slab in our DFT code, with a search for lower electronic states, 3 runs (96 to 102 atoms): 30 to 1,224 s each on 16 vCPUs (AMD EPYC, Intel Xeon).", "r²SCAN+rVV10 single point on a slab in our DFT code, with a search for lower electronic states, 2 runs (96 to 102 atoms): 138 to 141 s each on 16 vCPUs (AMD EPYC).", "optB88-vdW single point on a slab in our DFT code, with a search for lower electronic states, 2 runs (96 to 102 atoms): 26 to 59 s each on 16 vCPUs (AMD EPYC, Intel Xeon).", "RPBE single point on a slab in our DFT code, with a search for lower electronic states, 2 runs (96 to 102 atoms): 19 to 49 s each on 16 vCPUs (AMD EPYC).", "searches for saddles and their ends with a learned potential, and not DFT (102 atoms): 25 s on one shared H100.", "rev-vdW-DF2 force constants of an adsorbate by finite differences in our DFT code (102 atoms): 617 s on 16 vCPUs (AMD EPYC)."]}